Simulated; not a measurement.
{"formula": "WO3", "space_group": "P2_1/c", "property": "point defect", "of": {"defect": "interstitial Mg"}, "method": {"name": "HSE06 supercell at one k-point, with the atoms relaxed from where r²SCAN left them after a search in PBEsol, and corrected for its size, with r²SCAN's changes of energy in a larger supercell of 160 atoms", "program": "VASP 6.6.1, with our DFT code for the band gap and the permittivities, and pydefect 0.10.1 for the correction", "known_error": "This sort of defect wasn't checked systematically, but donors' levels deeper than 0.1 eV were 0.3 eV from measured ones on average, and anion vacancies' 0.5 eV; those tests had no larger supercell and no relaxation in the hybrid. This method failed a later check on impurities of many sorts, though it would have passed without the cases in Ge. It missed 11 of 52 measured levels, and we allowed at most a fifth. With each missed one put at a band edge, it was off by 17% of the gap on average, and a guess of mid-gap by 24%. That leaves out 54 more, which it hadn't settled or hadn't been run for. Of the 33 in hosts other than Ge it missed 2, and was off by 9%, against that guess's 24%."}, "notes": ["Charges from +2 to 0 were calculated, in a supercell of 64 atoms whose images lie 10.4 Å apart. There, at one mean-value k-point, away from Γ, VASP relaxed 14 defect structures with PBEsol, and then, with r²SCAN, the best at each charge that the defect held. A relaxation stops, often at its first step in the second functional, once it is predicted to gain under 4 meV more in the first or 8 meV in the second, and that gain is counted. One that runs out of steps may have up to 50 meV left. The size correction (after Kumagai and Oba) uses a static permittivity of 10 to 60 by axis.", "Only its likeliest places were calculated, so a lower one may have been missed. Only the nearest neighbours are listed, so longer bonds may be left out.", "In such a compound of W, HSE06's gap may be too wide as well as too narrow, and the levels' depths err with it.", "The remaining notes are on the crystal's structure and ground state.", "The gap in r²SCAN is typically 20 to 30% too narrow, by our tests."], "caution": "Some of these results are doubtful; see the notes after them.", "values": {"host_band_gap_eV": 3.07, "stable_charges": [2, 1, 0], "further_charges_may_be_stable": true, "transition_levels": [{"charges": "+2/+1", "above_valence_band_eV": null, "below_conduction_band_eV": null}, {"charges": "+1/0", "above_valence_band_eV": null, "below_conduction_band_eV": null}]}, "structure": {"cell": {"a": 5.285, "b": 5.193, "c": 7.742, "beta": 91.37}, "sites": [["W", "4e", 0.2458, 0.2351, 0.2139], ["O", "4e", 0.0395, 0.5372, 0.2827], ["O", "4e", 0.2482, 0.1849, 0.4941], ["O", "4e", 0.4687, 0.5315, 0.7173]], "relaxed_in": "r²SCAN", "starting_structure": "a calculated one from the Materials Project"}, "ground_state": {"method": "r²SCAN", "program": "our DFT code", "energy_above_hull_meV_per_atom": 0, "magnetic_order": "none"}, "notes_on_the_results": {"notes": ["VASP then relaxed the perfect cell and two of the defect's structures in HSE06, on the same lattice. The perfect cell's atoms moved by up to 0.06 Å, which gained 0.15 eV, and the defect's structures were given the same moves beforehand. The valence-band top is the perfect cell's highest level, moved by r²SCAN's step from its k-point to the true top. The gap of 3.07 eV is HSE06's by our DFT code on r²SCAN's structure, less the 0.02 eV by which relaxing narrowed it at the cell's k-point. These values leave out spin–orbit coupling, which narrows the ground state's gap by 0.02 eV.", "A carrier is widely spread in the hybrid. In so small a cell its exchange with itself and the size correction then make its level too deep, so that isn't settled.", "With r²SCAN, VASP also relaxed the states that are stable or nearly so in a larger supercell, of 160 atoms whose images lie 13.9 Å apart, and corrected them likewise. That changed their energies by +0.22 eV at +2. HSE06 wasn't run in that cell, and its energies at those charges are given the same changes.", "As the Fermi level rises through the gap, the defect's charge goes from +2 to +1, then 0. (+2/+1) isn't settled, and came out 2.63 eV above the valence-band top and 0.44 eV below the conduction-band bottom. (+1/0) isn't settled: at a charge of 0, a further electron may well be held like the one before it, but this method can't show by how much. It isn't known whether the defect can turn negative.", "Counting from the valence-band top, the study from r²SCAN's energies, in HSE06's gap of 3.09 eV on r²SCAN's structure, has (+2/+1) shallow, about 0.064 eV from the conduction-band bottom by a hydrogen-like model; (+1/0) shallow, about 0.016 eV from the conduction-band bottom by a hydrogen-like model.", "At a charge of +2, it has 6 O at 2.13 to 2.28 Å. At a charge of +1, with one unpaired electron and 85% of the atoms' spin on eight W, it has 6 O at 2.10 to 2.31 Å.", "The defect's own relaxation in HSE06 gained 0.05 eV at +2 and 0.15 eV at +1. At a charge of +1 a carrier has a wide orbital, which in so small a cell gains up to 0.15 eV too much by exchange with itself, so it may be bound that much less.", "The following capture's numbers are only for information, and aren't settled, since its level isn't. At a charge of +1 the defect can capture a hole from the valence-band top, which frees 2.63 eV. The atoms then move, by 3.8 amu^½ Å in mass-weighted distance, and give 0.52 eV to phonons, so the emission peaks at 2.11 eV. Of that relaxation, 0.20 eV is the correction for the cell's size, mostly for the ions' polarisation beyond it. The motion and its forces are only those within the cell. By the forces that set off that motion, the phonons' mean energy is 41 meV, and so the Huang–Rhys factor is 13. That makes the band 0.34 eV wide at half its height in the cold, and 0.42 eV at 300 K. The two states' parabolas cross 2.1 eV up, which is the classical barrier to capture without light. Any error in HSE06's gap passes into these energies.", "The functionals r²SCAN, HSE06 and DD-RSH-CAM agree that this defect can turn positive (a donor level), and that it is stable at a charge of +2, +1 and 0. A level counts here however deep it is, and needn't dope the crystal. Further charges may be stable in each. No level has a value in two of them. These results aren't independent: each hybrid starts from r²SCAN's structures and spins and tries no other charge, and r²SCAN takes HSE06's band edges."]}, "run_times": {"this_property": ["Our DFT code, r²SCAN single point (16 atoms, 48 k-points): 5 s on 4 vCPUs (AMD EPYC).", "Our DFT code, HSE06 single point with band energies (16 atoms, 48 k-points, bands at 4 k-points): 72 s on 16 vCPUs (Intel Xeon).", "Our DFT code, r²SCAN single point with band energies (16 atoms, 96 k-points, bands at 4 k-points): 7 s on 4 vCPUs (AMD EPYC).", "Our DFT code, r²SCAN DFPT Γ-point phonons, permittivity and Born charges with their ground state (16 atoms, 72 k-points, further k-points of its own for the field's response): 84 s on 16 vCPUs (Intel Xeon).", "pydefect, finite-size charge corrections, 17 runs: 2 to 3 s each on 4 vCPUs (AMD EPYC), summing to 36 s.", "Its runs, timed or not, include those on the perfect crystal, and the semilocal search for the defect's structures."]}}